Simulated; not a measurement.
{"formula": "SrAu4Cd2", "space_group": "I4/mmm", "property": "electron–phonon coupling and superconductivity", "method": {"name": "Harmonic phonons and their coupling to the electrons by linear response in r²SCAN, without spin–orbit coupling, and then the isotropic Eliashberg equations, with an assumed μ* of 0.13, the conventional value (arXiv:cond-mat/9604124), which we take at the phonons' root mean square energy", "program": "dft", "known_error": "In our tests on 39 superconductors it gave 0.3 to 5.5 times the measured transition temperature, and typically 1.3 times, on 20 its λ was typically 1.5 times the value inferred from experiment, and a few metals that hardly superconduct, or don't, got transitions of up to 12 K."}, "notes": ["The mesh of phonons stands for a supercell 11 Å wide. The electrons' smearing of 0.4 eV, with which the phonons were calculated, can hide a weak charge-density wave. For the sums over the Fermi surface, the phonons and their coupling were interpolated onto a much denser mesh.", "Spin–orbit coupling is left out, which may matter with Au.", "A transition temperature of zero means that none was found down to 0.1 K."], "structure": {"cell": {"a": 7.252, "c": 5.608}, "sites": [["Sr", "2a", 0, 0, 0], ["Au", "8h", 0.3058, 0.3058, 0], ["Cd", "4d", 0, 0.5, 0.25]], "relaxed_in": "r²SCAN", "starting_structure": "a calculated one from the Materials Cloud three-dimensional crystals database, as copied in the data set Massive Atomic Diversity"}, "values": {"electron_phonon_coupling_lambda": 0.33, "lambda_by_the_element_that_moves": {"Sr": 0.04, "Au": 0.22, "Cd": 0.08}, "three_lowest_branches_share_of_lambda_percent": 26, "most_strongly_coupled_share_of_the_zone_that_gives_half_of_lambda_percent": 44, "superconducting_temperature_K": 0.0, "superconducting_temperature_at_other_mu_star_K": {"0.10": 0, "0.16": 0}, "superconducting_temperature_anisotropic_K": 0.0, "sommerfeld_coefficient_with_phonon_enhancement_mJ_per_K2_per_mol_of_formula_units": 5.7, "states_of_both_spins_at_fermi_level_per_eV_per_atom": 0.26, "plasma_energy_eV": 5.4, "root_mean_square_fermi_speed_1e6_m_per_s": 0.95, "coupling_weighted_logarithmic_mean_phonon_energy_meV": 7.6, "coupling_weighted_root_mean_square_phonon_energy_meV": 9.3, "lambda_times_mean_square_phonon_energy_meV2": 28, "phonon_energy_below_which_half_of_lambda_lies_meV": 7.0, "highest_phonon_energy_meV": 23}, "ground_state": {"method": "r²SCAN", "program": "dft", "energy_above_hull_meV_per_atom": 0, "magnetic_order": "none"}, "notes_on_the_results": {"notes": ["With an eighth of the points on the mesh for the Fermi surface, λ comes out within 1%. The full mesh's density of states is within 3% of the converged one. The phonons' own mesh wasn't refined."]}, "run_times": {"this_property": ["r²SCAN single point, 2 runs (7 atoms): 6 s (4×4×4 k-mesh) and 16 s (9×9×9 k-mesh) on 4 vCPUs (AMD EPYC).", "r²SCAN relaxation (7 atoms, 256 k-points, 3 steps): 13 s on 4 vCPUs (AMD EPYC).", "r²SCAN DFPT electron–phonon coupling with its ground state, Boltzmann resistivity and Eliashberg equations (7 atoms, 6×6×6 k-mesh, 2×2×2 q-mesh, 16×16×16 fine k- and q-mesh): 8.8 min on 60 vCPUs (Intel Xeon).", "Together these used 8.9 vCPU-hours."]}}